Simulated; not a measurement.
{"series": "MoOCl3* + Al* → MoOCl2* + AlCl* on Mo(110)", "what_changes": "the layer that covers the face", "about": "These values are gathered from the members' own records, and the series may have further members that aren't given here. A pair of members is compared in the methods that have both. The methods disagree on it if two put it in opposite orders, each by more than any stated margin, and it's otherwise too close to tell if one is within that margin. Signs are counted likewise. A percentage is null where the mean size is within the margin. Agreement between methods doesn't show that they're right.", "quantities": [{"quantity": "the top above the reactants, in eV", "methods_and_checks": ["Plane-wave PAW DFT. rev-vdW-DF2 made the structures and vibrations, from starts that learned potentials proposed, and r²SCAN+rVV10, optB88-vdW and RPBE are single points on those structures. optB88-vdW is close kin to rev-vdW-DF2, so their agreement shows little. RPBE has no dispersion, so it binds large fragments too weakly, to the slab and to each other. A star marks what is adsorbed. Energies are electronic, with no zero-point energy unless they say so. PET-MAD ran with D3 dispersion. A covered cell keeps its whole layer, and no barrier to getting through that is counted. Against 15 barriers of small molecules on Ru, Rh, Ir and NiAl, derived from measurements (three are those of functionals that match molecular beams, one of them RPBE), the mean absolute error was 0.41 eV (46% of the mean size) in rev-vdW-DF2, 0.50 (55%) in r²SCAN+rVV10, 0.35 (39%) in optB88-vdW and 0.16 (18%) in RPBE. On average rev-vdW-DF2 put the 7 from the gas 0.56 eV (77%) too low, the 5 splittings on the surface 0.29 eV (31%) too low and the 3 recombinations 0.28 eV (22%) too high. In rev-vdW-DF2, 29 differences between them of over 0.2 eV (0.87 on average) were 58% off, and 86% had the right sign. So rev-vdW-DF2 missed our pass mark (0.2 eV and 25%, with differences under 50% off and 85% right in sign). RPBE met it. Trends between faces are barely tested. No measured case had a halogen, a precursor or a large ligand, or was on Mo or a silicide. That check is of clean faces. Among spectators only two values were checked, water's binding among O on Ru and CO's barrier to burning among O on Rh (with 0.44 of a layer, against the measured 0.5), and the mean absolute error was 0.18 eV (20% of the mean size) in rev-vdW-DF2, 0.33 (37%) in r²SCAN+rVV10, 0.18 (21%) in optB88-vdW and 0.27 (30%) in RPBE. These are too few for a pass."], "members": [{"member": "none", "note": "The saddle's mode hardly changes the reacting Mo–Cl or Cl–Al distance, so it's mainly another motion, such as a turn, a slide or an approach to the slab.", "rev-vdW-DF2": 0.48, "r²SCAN+rVV10": 0.64, "optB88-vdW": 0.47, "RPBE": 0.48}, {"member": "Al*, 16 in the cell, or 14.3 a nm²", "note": "Its own record lists doubts.", "rev-vdW-DF2": 0.73, "r²SCAN+rVV10": 0.82, "optB88-vdW": 0.64, "RPBE": 0.82}], "agreement": {"margin": 0.05, "all methods but RPBE": {"on_each_member's_sign": {"agree": 2, "disagree": 0}, "on_each_pair's_order": {"agree": 1, "disagree": 0}}, "all methods": {"on_each_member's_sign": {"agree": 2, "disagree": 0}, "on_each_pair's_order": {"agree": 1, "disagree": 0}}, "r²SCAN+rVV10 against rev-vdW-DF2": {"on_each_member's_sign": {"agree": 2, "disagree": 0}, "on_each_pair's_order": {"agree": 1, "disagree": 0}, "mean_difference": 0.125, "mean_absolute_difference_as_percent_of_the_mean_size": 20.7, "mean_absolute_difference_in_changes_between_members_as_percent_of_their_mean_size": 28.0}, "optB88-vdW against rev-vdW-DF2": {"on_each_member's_sign": {"agree": 2, "disagree": 0}, "on_each_pair's_order": {"agree": 1, "disagree": 0}, "mean_difference": -0.05, "mean_absolute_difference_as_percent_of_the_mean_size": 8.3, "mean_absolute_difference_in_changes_between_members_as_percent_of_their_mean_size": 32.0}, "RPBE against rev-vdW-DF2": {"on_each_member's_sign": {"agree": 2, "disagree": 0}, "on_each_pair's_order": {"agree": 1, "disagree": 0}, "mean_difference": 0.045, "mean_absolute_difference_as_percent_of_the_mean_size": 7.4, "mean_absolute_difference_in_changes_between_members_as_percent_of_their_mean_size": 36.0}}}]}